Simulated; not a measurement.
{"formula": "Ni5GeB2", "space_group": "I4/mcm", "property": "optical response and colour of a metal", "method": {"name": "r²SCAN", "program": "dft", "known_error": "In our tests on 21 metals, its reflectance near 633 nm missed the measured one by 4 percentage points in the median, but by 19 to 28 in copper, TiN and AuAl₂, and in an earlier test by 38 in VN."}, "notes": ["The spectrum is that of independent particles, without local fields or spin–orbit coupling. The free electrons' damping isn't calculated, but taken as 0.1 eV. The transitions between bands are smeared by 0.1 eV, and their lifetimes, which would smooth peaks and dips, are left out.", "A reflectance is a flat surface's at normal incidence, and the colour is that of its mirror reflection in daylight. They and ε are means over polarisations. The film is free-standing and has that mean ε, and the sunlight is AM1.5G. The sphere is far smaller than the wavelength, and a value for a range is a mean over photon energy. The dip is the lowest clear local minimum from 390 to 750 nm, and its place is only rough.", "The lowest plasmon is taken as the first energy at which ε₁ rises through zero with an ε₂ under 2, or under 5 if that zero is sharp. The strongest peak of energy loss can lie far higher. Over 8 eV ε₁ often grazes zero, so the plasmon can be many eV wide, and another zero could have counted. Its energy hasn't been tested against measurement."], "values": {"unscreened_plasma_energy_of_free_electrons_eV": 3.74, "least_unscreened_plasma_energy_over_polarisations_eV": 3.19, "polarisation_of_plasmon_and_onset": "across c", "lowest_plasmon_eV": 21.37, "interband_onset_eV": null, "reflectance_percent": {"450 nm": 42, "550 nm": 55, "633 nm": 58, "650 nm": 59}, "permittivity_at_633_nm": {"ε1": -5.1, "ε2": 18}, "dip_in_reflectance": {"wavelength_nm": 410, "reflectance_percent": 38}, "interband_ε2": {"0.5 eV": 63, "0.75 eV": 49, "1 eV": 40, "1.25 eV": 29, "1.5 eV": 24, "2 eV": 17, "3 eV": 9.0, "5 eV": 8.5}, "plasmonic_quality_−ε1/ε2_at_633_nm": 0.29, "colour_CIELAB": {"L*": 79, "a*": 0, "b*": 12, "C*": 12}, "sunlight_absorbed_by_an_opaque_piece_percent": 41, "daylight_through_a_10_nm_film_percent": 31, "width_of_hyperbolic_range_eV": 0.0, "absorption_of_a_small_sphere_in_water_um2_per_um3": {"400 to 700 nm": 21, "700 to 1350 nm": 5.2}, "mean_interband_ε2_from_800_to_2500_nm": 39}, "structure": {"cell": {"a": 5.51, "c": 10.231}, "sites": [["Ni", "4c", 0, 0, 0], ["Ni", "16l", 0.1707, 0.6707, 0.1316], ["Ge", "4a", 0, 0, 0.25], ["B", "8h", 0.3778, 0.8778, 0]], "relaxed_in": "r²SCAN", "starting_structure": "a calculated one from the Alexandria database"}, "ground_state": {"method": "r²SCAN", "program": "dft", "energy_above_hull_meV_per_atom": 50, "magnetic_order": "none"}, "notes_on_the_results": {"notes": ["The free electrons' plasma energy is 3.74 eV (4.0 across c and 3.2 along c). The plasmon is given for light polarised across c, where the crystal conducts best. That polarisation's ε₁ first rises through zero at 2.78 eV, but with an ε₂ of 8.8 that is too damped to count as a plasmon. The lowest zero that is sharp, or has little loss, is the plasmon at 21.37 eV.", "Up to 8 eV, the mean ε₂ of the transitions between bands has a local peak of 9.0 at 4.5 eV. For light polarised across c, the ε₂ of the transitions between bands is already over 1 at 0.3 eV, the lowest energy that is looked at, so no onset is given. A clear window, in which it stays under 1 just above the plasmon, is looked for only where the plasmon lies under 5 eV.", "At 633 nm, depending on the polarisation, it reflects 59% across c and 57% along c, a contrast of 2 points.", "Between 0.5 and 5 eV, a small sphere of it in water absorbs with its most prominent peak at 3.62 eV, where its cross-section for each volume is 40 μm² per μm³ and ε is −0.03 + 8.0i for the polarisation that absorbs most. The sphere's plasmon needs ε₁ near −3.5 and a small ε₂.", "From 6.58 eV to 6.96 eV, ε₁ is negative for one polarisation and positive for another, and that is the widest of several such stretches. But to count as hyperbolic it has to be larger in size than ε₂ in both, and no such range is 0.05 eV wide. Within that stretch it comes nearest at 6.68 eV, where ε is 0.59 + 7.8i across c and −0.65 + 8.6i along c."]}, "run_times": {"this_property": ["r²SCAN single point with independent-particle optics (16 atoms, 432 k-points, 217 bands, k·p interpolation between the k-points): 4.8 min on 4 vCPUs (Intel Xeon)."]}}